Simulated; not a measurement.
{"formula": "URuSb2", "space_group": "P4/nmm", "property": "surface energy and work function", "of": {"face": "(1 0 0)", "termination": "URuSb2, with URuSb2 at 2.20 Å beneath it as cut"}, "method": {"name": "r²SCAN on a slab", "program": "dft", "known_error": "In our r²SCAN tests on four faces of Fe and Ni, work functions were 0.25 to 1.0 eV too low, and Fe's mean surface energy matched measurement; other magnets' are untested."}, "notes": ["The slab was started in the crystal's magnetic order, and no other was tried at the face.", "Its f electrons can settle in other orbitals than the crystal's, which isn't checked directly. In our tests that moved a metal's surface energy by about 0.1 J/m², and made an oxide's far too high.", "The surface stress is rough: in our test on one face of a metal, it went from 0.8 to 1.9 N/m with the mesh and the thickness.", "The moments are sizes, for each element's outermost atoms, however deep those lie. Each is within a sphere whose radius is about 0.4 of its atom's shortest bond, so a change in that bond at the face changes the value by that alone.", "The slab is bare and stoichiometric. A learned potential (PET-OMat) chose its cut and starting positions, from which r²SCAN relaxed it. A reconstruction may have been missed, and no other thickness was tried.", "The values leave out spin–orbit coupling.", "The remaining notes are on the crystal's structure and ground state.", "A partly filled 5f shell has several states in r²SCAN, and a calculation can end in one that is up to 0.1 eV per atom above the lowest, with another gap and another ranking of the magnetic orders. In our tests, r²SCAN's volumes for metals with moments on uranium ran from 4% too small to 7% too large.", "DFT can miss strong correlation in the 5f bands of uranium, so the real states at the Fermi level may be quite different.", "r²SCAN can give a metal moments that are too large, or that the real one lacks, and can choose the wrong order."], "caution": "Some of these results are doubtful; see the notes after them.", "values": {"surface_energy_J_per_m2": 1.11, "work_function_eV": 4.01, "tensile_surface_stress_averaged_over_directions_N_per_m": 1.1, "outer_atoms_move_out_from_slab_middle_A": {"U": -0.12, "Ru": -0.29, "Sb": {"least": 0.03, "greatest": 0.3}}, "moment_within_spheres_of_topmost_atoms_μB": {"U": 2.31}, "their_moment_within_spheres_in_the_crystal_μB": {"U": 2.3}}, "structure": {"origin_choice": 2, "cell": {"a": 4.405, "c": 9.441}, "sites": [["U", "2c", 0.25, 0.25, 0.2367], ["Ru", "2a", 0.75, 0.25, 0], ["Sb", "2b", 0.75, 0.25, 0.5], ["Sb", "2c", 0.25, 0.25, 0.8416]], "relaxed_in": "r²SCAN", "starting_structure": "a calculated one from the Materials Project", "slab": {"atoms": 48, "thickness_A": 13.2, "surface_cell": {"a": 4.41, "b": 18.88, "gamma": 90.0}}}, "ground_state": {"method": "r²SCAN", "program": "dft", "energy_above_hull_meV_per_atom": 0, "magnetic_order": "antiferromagnetic"}, "notes_on_the_results": {"notes": ["Those differ slightly, which adds to the error of any difference between the runs, and can by itself fail a check.", "The cut breaks 14.4 U–Sb (3.20 to 3.32 Å), 4.8 Ru–Ru (3.11 Å), 4.8 Ru–Sb (2.66 Å), 4.8 Sb–Sb (3.11 Å) and 4.8 U–Ru (3.14 Å) bonds per nm², for the two new faces together.", "The remaining notes are on the crystal's structure and ground state.", "The ground state's moments on uranium are the spins alone, without the orbital moments that spin–orbit coupling brings. The real moments on uranium, and their order, may be quite different, and in many such metals they vanish."]}, "run_times": {"this_property": ["The learned potential PET-OMat, first guess at the structure, which DFT may not use (8 atoms): 9 s on 4 vCPUs (AMD EPYC).", "The learned potential PET-OMat, screening and relaxations of candidate slabs, 3 runs (at most 96 atoms): from 69 s (1 face) to 4.5 min (12 faces) on 16 vCPUs, summing to 7.2 min.", "r²SCAN relaxation in a fixed cell (32 atoms, 45 k-points, spin-polarised, cell with vacuum, 7 steps): 62 min on 16 vCPUs (AMD EPYC).", "r²SCAN single point (32 atoms, 91 k-points, spin-polarised, cell with vacuum): 46 min on 16 vCPUs (AMD EPYC).", "r²SCAN single point (16 atoms, 637 k-points, spin-polarised): 33 s on one H100 GPU.", "r²SCAN relaxation in a fixed cell, 2 runs (48 atoms, spin-polarised, cell with vacuum): 14 min (18 k-points, 8 steps) and 17 min (20 k-points, 9 steps) on 16 vCPUs (AMD EPYC).", "r²SCAN single point, 4 runs (spin-polarised): from 1.8 min (16 atoms, 585 k-points) to 11 min (48 atoms, 39 k-points, cell with vacuum) on 16 vCPUs (AMD EPYC), summing to 22 min.", "Together these used 45 vCPU-hours and 33 s of an H100.", "These runs were for 3 cuts of its faces together."]}}